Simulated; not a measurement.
{"series": "Crystals in P6_3/mmc with 2+2 Ni and 2 X in the primitive cell: Hall coefficients", "what_changes": "the element X, and at times its site or the structure's type", "about": "These values are gathered from the members' own records, and the series may have further members that aren't given here. A pair of members is compared in the methods that have both. The methods disagree on it if two put it in opposite orders, each by more than any stated margin, and it's otherwise too close to tell if one is within that margin. Signs are counted likewise. A percentage is null where the mean size is within the margin. Agreement between methods doesn't show that they're right.", "quantities": [{"quantity": "the mean weak-field Hall coefficient at 295 K, for equal mean free paths, in 1e-10 m³/C", "methods_and_checks": ["Plane-wave PAW DFT, on perfect crystals at zero pressure, some of which may really be disordered, or stable only at another pressure or temperature. The main method is r²SCAN. Every method takes the main one's 0 K lattice. The transport is semiclassical, and the scattering isn't calculated: all states are assumed to have equal paths. The mean is a third of the Hall tensor's trace, and is negative for electrons. Our Hall coefficients missed their lab check, which was fixed beforehand for equal paths. In 15 nonmagnetic compounds at room temperature, two of them silicides and none an aluminide, the main method's differed from the measured ones by a median 59%, with one sign wrong, and 5 of 14 elements' signs were wrong too. For equal times the compounds' differed by 57%, with no sign wrong. With the phonons' own scattering they differed by 39%, with no sign wrong, in the 14 that gave a value. Most of the measurements are of films or were read off figures, and three doubtful ones were left out. Other studies of three of our worst misses, which we looked for only afterwards, differ from those used by up to tenfold and lie nearer to ours, so these figures may overstate our errors up to twofold."], "members": [{"member": "Ni2Si (P6_3/mmc)", "note": "In HSE06 the program warned of a possible lower state, with a gap or unpaired spins, though true metals can get that warning too. None was searched for. Its lattice has imaginary harmonic phonons at 295 K in r²SCAN, of up to 8.7i meV. Whether the real crystal keeps this structure wasn't calculated.", "r²SCAN": 0.695, "PBEsol": 0.635, "LAK": 0.751, "HSE06": 0.865}, {"member": "Ni2Ga (P6_3/mmc)", "note": "In HSE06 the program warned of a possible lower state, with a gap or unpaired spins, though true metals can get that warning too. None was searched for. Its lattice has imaginary harmonic phonons at 295 K in r²SCAN, of up to 6.1i meV. Whether the real crystal keeps this structure wasn't calculated. For a field along at least one axis, the Hall coefficient's sign depends on the scattering. In r²SCAN its bands' parts of the mean Hall coefficient for equal paths nearly cancel, so unequal scattering could change even its sign. In r²SCAN its ρλ differs 2.5-fold between directions, so a polycrystal's Hall coefficient can lie far from this mean.", "r²SCAN": 0.334, "PBEsol": 0.325, "LAK": 0.331, "HSE06": 0.301, "r²SCAN with spin–orbit coupling": 0.32}, {"member": "Ni2Ge (P6_3/mmc)", "note": "In HSE06 the program warned of a possible lower state, with a gap or unpaired spins, though true metals can get that warning too. None was searched for. Its lattice has imaginary harmonic phonons at 295 K in r²SCAN, of up to 5.2i meV. Whether the real crystal keeps this structure wasn't calculated.", "r²SCAN": 0.68, "PBEsol": 0.614, "LAK": 0.723, "HSE06": 0.836, "r²SCAN with spin–orbit coupling": 0.71}], "agreement": {"margin": 0.05, "all methods": {"on_each_member's_sign": {"agree": 3, "disagree": 0}, "on_each_pair's_order": {"agree": 2, "disagree": 0, "too_close_to_tell": 1}}, "PBEsol against r²SCAN": {"on_each_member's_sign": {"agree": 3, "disagree": 0}, "on_each_pair's_order": {"agree": 2, "disagree": 0, "too_close_to_tell": 1}, "mean_difference": -0.045, "mean_absolute_difference_as_percent_of_the_mean_size": 7.9, "mean_absolute_difference_in_changes_between_members_as_percent_of_their_mean_size": 15.8}, "LAK against r²SCAN": {"on_each_member's_sign": {"agree": 3, "disagree": 0}, "on_each_pair's_order": {"agree": 2, "disagree": 0, "too_close_to_tell": 1}, "mean_difference": 0.032, "mean_absolute_difference_as_percent_of_the_mean_size": 6.0, "mean_absolute_difference_in_changes_between_members_as_percent_of_their_mean_size": 16.3}, "HSE06 against r²SCAN": {"on_each_member's_sign": {"agree": 3, "disagree": 0}, "on_each_pair's_order": {"agree": 2, "disagree": 0, "too_close_to_tell": 1}, "mean_difference": 0.0977, "mean_absolute_difference_as_percent_of_the_mean_size": 21.0, "mean_absolute_difference_in_changes_between_members_as_percent_of_their_mean_size": 56.2}, "r²SCAN with spin–orbit coupling against r²SCAN": {"on_each_member's_sign": {"agree": 2, "disagree": 0}, "on_each_pair's_order": {"agree": 1, "disagree": 0}, "mean_difference": 0.008, "mean_absolute_difference_as_percent_of_the_mean_size": 4.3, "mean_absolute_difference_in_changes_between_members_as_percent_of_their_mean_size": 12.7}}}, {"quantity": "the mean weak-field Hall coefficient at 295 K, for equal relaxation times, in 1e-10 m³/C", "methods_and_checks": ["Plane-wave PAW DFT, on perfect crystals at zero pressure, some of which may really be disordered, or stable only at another pressure or temperature. The main method is r²SCAN. Every method takes the main one's 0 K lattice. The transport is semiclassical, and the scattering isn't calculated: all states are assumed to have equal times. The mean is a third of the Hall tensor's trace, and is negative for electrons. Our Hall coefficients missed their lab check, which was fixed beforehand for equal paths. In 15 nonmagnetic compounds at room temperature, two of them silicides and none an aluminide, the main method's differed from the measured ones by a median 59%, with one sign wrong, and 5 of 14 elements' signs were wrong too. For equal times the compounds' differed by 57%, with no sign wrong. With the phonons' own scattering they differed by 39%, with no sign wrong, in the 14 that gave a value. Most of the measurements are of films or were read off figures, and three doubtful ones were left out. Other studies of three of our worst misses, which we looked for only afterwards, differ from those used by up to tenfold and lie nearer to ours, so these figures may overstate our errors up to twofold."], "members": [{"member": "Ni2Si (P6_3/mmc)", "note": "In HSE06 the program warned of a possible lower state, with a gap or unpaired spins, though true metals can get that warning too. None was searched for. Its lattice has imaginary harmonic phonons at 295 K in r²SCAN, of up to 8.7i meV. Whether the real crystal keeps this structure wasn't calculated.", "r²SCAN": 0.857, "PBEsol": 0.811, "LAK": 0.928, "HSE06": 0.919}, {"member": "Ni2Ga (P6_3/mmc)", "note": "In HSE06 the program warned of a possible lower state, with a gap or unpaired spins, though true metals can get that warning too. None was searched for. Its lattice has imaginary harmonic phonons at 295 K in r²SCAN, of up to 6.1i meV. Whether the real crystal keeps this structure wasn't calculated. For a field along at least one axis, the Hall coefficient's sign depends on the scattering. In r²SCAN its bands' parts of the mean Hall coefficient for equal paths nearly cancel, so unequal scattering could change even its sign. In r²SCAN its ρλ differs 2.5-fold between directions, so a polycrystal's Hall coefficient can lie far from this mean.", "r²SCAN": 0.302, "PBEsol": 0.287, "LAK": 0.296, "HSE06": 0.489, "r²SCAN with spin–orbit coupling": 0.306}, {"member": "Ni2Ge (P6_3/mmc)", "note": "In HSE06 the program warned of a possible lower state, with a gap or unpaired spins, though true metals can get that warning too. None was searched for. Its lattice has imaginary harmonic phonons at 295 K in r²SCAN, of up to 5.2i meV. Whether the real crystal keeps this structure wasn't calculated.", "r²SCAN": 0.85, "PBEsol": 0.83, "LAK": 0.892, "HSE06": 0.889, "r²SCAN with spin–orbit coupling": 0.934}], "agreement": {"margin": 0.05, "all methods": {"on_each_member's_sign": {"agree": 3, "disagree": 0}, "on_each_pair's_order": {"agree": 2, "disagree": 0, "too_close_to_tell": 1}}, "PBEsol against r²SCAN": {"on_each_member's_sign": {"agree": 3, "disagree": 0}, "on_each_pair's_order": {"agree": 2, "disagree": 0, "too_close_to_tell": 1}, "mean_difference": -0.027, "mean_absolute_difference_as_percent_of_the_mean_size": 4.0, "mean_absolute_difference_in_changes_between_members_as_percent_of_their_mean_size": 5.6}, "LAK against r²SCAN": {"on_each_member's_sign": {"agree": 3, "disagree": 0}, "on_each_pair's_order": {"agree": 2, "disagree": 0, "too_close_to_tell": 1}, "mean_difference": 0.0357, "mean_absolute_difference_as_percent_of_the_mean_size": 5.9, "mean_absolute_difference_in_changes_between_members_as_percent_of_their_mean_size": 13.9}, "HSE06 against r²SCAN": {"on_each_member's_sign": {"agree": 3, "disagree": 0}, "on_each_pair's_order": {"agree": 2, "disagree": 0, "too_close_to_tell": 1}, "mean_difference": 0.096, "mean_absolute_difference_as_percent_of_the_mean_size": 14.3, "mean_absolute_difference_in_changes_between_members_as_percent_of_their_mean_size": 26.7}, "r²SCAN with spin–orbit coupling against r²SCAN": {"on_each_member's_sign": {"agree": 2, "disagree": 0}, "on_each_pair's_order": {"agree": 1, "disagree": 0}, "mean_difference": 0.044, "mean_absolute_difference_as_percent_of_the_mean_size": 7.6, "mean_absolute_difference_in_changes_between_members_as_percent_of_their_mean_size": 14.6}}}, {"quantity": "the transverse magnetoresistance at 295 K, in 10 T and for a path of 10 nm, in %", "methods_and_checks": ["Plane-wave PAW DFT, on perfect crystals at zero pressure, some of which may really be disordered, or stable only at another pressure or temperature. The main method is r²SCAN. Every method takes the main one's 0 K lattice. The transport is semiclassical, and the scattering isn't calculated: all states are assumed to have equal paths. It's a mean over three axes at right angles, and has no lab check."], "members": [{"member": "Ni2Si (P6_3/mmc)", "note": "In HSE06 the program warned of a possible lower state, with a gap or unpaired spins, though true metals can get that warning too. None was searched for. Its lattice has imaginary harmonic phonons at 295 K in r²SCAN, of up to 8.7i meV. Whether the real crystal keeps this structure wasn't calculated.", "r²SCAN": 0.73, "PBEsol": 0.7, "LAK": 0.72, "HSE06": 0.86}, {"member": "Ni2Ga (P6_3/mmc)", "note": "In HSE06 the program warned of a possible lower state, with a gap or unpaired spins, though true metals can get that warning too. None was searched for. Its lattice has imaginary harmonic phonons at 295 K in r²SCAN, of up to 6.1i meV. Whether the real crystal keeps this structure wasn't calculated.", "r²SCAN": 0.43, "PBEsol": 0.46, "LAK": 0.39, "HSE06": 0.44, "r²SCAN with spin–orbit coupling": 0.63}, {"member": "Ni2Ge (P6_3/mmc)", "note": "In HSE06 the program warned of a possible lower state, with a gap or unpaired spins, though true metals can get that warning too. None was searched for. Its lattice has imaginary harmonic phonons at 295 K in r²SCAN, of up to 5.2i meV. Whether the real crystal keeps this structure wasn't calculated.", "r²SCAN": 0.74, "PBEsol": 0.72, "LAK": 0.76, "HSE06": 0.73, "r²SCAN with spin–orbit coupling": 0.83}], "agreement": {"margin": 0.01, "all methods": {"on_each_member's_sign": {"agree": 3, "disagree": 0}, "on_each_pair's_order": {"agree": 2, "disagree": 1}}, "PBEsol against r²SCAN": {"on_each_member's_sign": {"agree": 3, "disagree": 0}, "on_each_pair's_order": {"agree": 2, "disagree": 0, "too_close_to_tell": 1}, "mean_difference": -0.00667, "mean_absolute_difference_as_percent_of_the_mean_size": 4.2, "mean_absolute_difference_in_changes_between_members_as_percent_of_their_mean_size": 19.4}, "LAK against r²SCAN": {"on_each_member's_sign": {"agree": 3, "disagree": 0}, "on_each_pair's_order": {"agree": 2, "disagree": 0, "too_close_to_tell": 1}, "mean_difference": -0.01, "mean_absolute_difference_as_percent_of_the_mean_size": 3.7, "mean_absolute_difference_in_changes_between_members_as_percent_of_their_mean_size": 19.4}, "HSE06 against r²SCAN": {"on_each_member's_sign": {"agree": 3, "disagree": 0}, "on_each_pair's_order": {"agree": 2, "disagree": 0, "too_close_to_tell": 1}, "mean_difference": 0.0433, "mean_absolute_difference_as_percent_of_the_mean_size": 7.9, "mean_absolute_difference_in_changes_between_members_as_percent_of_their_mean_size": 45.2}, "r²SCAN with spin–orbit coupling against r²SCAN": {"on_each_member's_sign": {"agree": 2, "disagree": 0}, "on_each_pair's_order": {"agree": 1, "disagree": 0}, "mean_difference": 0.145, "mean_absolute_difference_as_percent_of_the_mean_size": 24.8, "mean_absolute_difference_in_changes_between_members_as_percent_of_their_mean_size": 35.5}}}]}